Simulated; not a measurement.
{"formula": "MgCdO2", "space_group": "Cm", "property": "point defect", "of": {"defect": "interstitial H"}, "method": {"name": "HSE06 supercell at one k-point, with the atoms held where r²SCAN left them after a search in PBEsol, and corrected for its size", "program": "VASP 6.6.1, with our DFT code for the band gap and the permittivities, and pydefect 0.10.1 for the correction", "known_error": "Hydrogen's levels were 0.09 eV from measured ones on average in eight semiconductors."}, "notes": ["Charges from +1 to −1 were calculated, in a supercell of 72 atoms whose images lie 10.1 Å apart. There, at one mean-value k-point, away from Γ, VASP relaxed eleven defect structures with PBEsol, and then, with r²SCAN, the best at each charge that the defect held. A relaxation stops, often at its first step in the second functional, once it is predicted to gain under 4 meV more in the first or 8 meV in the second, and that gain is counted. One that runs out of steps may have up to 50 meV left. The size correction (after Kumagai and Oba) uses a static permittivity of 7.3 to 8.1 by axis.", "Only its likeliest places were calculated, so a lower one may have been missed. Only the nearest neighbours are listed, so longer bonds may be left out.", "The remaining notes are on the crystal's structure and ground state.", "The gap of an oxide of Zn, Cd, In or tetravalent Sn in r²SCAN is often half the real one."], "caution": "Some of these results are doubtful; see the notes after them.", "values": {"host_band_gap_eV": 2.42, "stable_charges": [1, 0], "transition_levels": [{"charges": "+1/0", "above_valence_band_eV": 2.36, "below_conduction_band_eV": 0.06, "kind": "shallow donor"}]}, "structure": {"cell": {"a": 11.229, "b": 3.363, "c": 5.952, "beta": 99.67}, "sites": [["Mg", "2a", 0, 0, 0], ["Mg", "2a", 0.2581, 0, 0.7583], ["Cd", "2a", 0.5074, 0, 0.5137], ["Cd", "2a", 0.7488, 0, 0.2342], ["O", "2a", 0.0811, 0, 0.7308], ["O", "2a", 0.3088, 0, 0.4593], ["O", "2a", 0.549, 0, 0.1668], ["O", "2a", 0.8222, 0, 0.9148]], "relaxed_in": "r²SCAN", "starting_structure": "a calculated one from the Alexandria database"}, "ground_state": {"method": "r²SCAN", "program": "our DFT code", "energy_above_hull_meV_per_atom": 121, "magnetic_order": "none"}, "notes_on_the_results": {"notes": ["VASP then ran HSE06 on two of the defect's structures and on the perfect cell, with the atoms held. Those are the states that were stable in r²SCAN or might become so, and the hybrid hasn't tested any other charge. The valence-band top is the perfect cell's highest level, moved by r²SCAN's step from its k-point to the true top, and the gap of 2.4 eV is HSE06's by our DFT code.", "As the Fermi level rises through the gap, the defect's charge goes from +1 to 0. (+1/0) is shallow: no deeper state of its electron was found, and a hydrogen-like model with a calculated band mass of 0.27 free-electron masses binds it by roughly 0.062 eV. No negative state was found to be stable in the gap.", "Counting from the valence-band top, the study from r²SCAN's energies, in the same gap, has (+1/0) shallow, about 0.062 eV from the conduction-band bottom by a hydrogen-like model.", "At a charge of +1, it has 1 O at 1.00 Å.", "In HSE06 some of the charge is in a band at a charge of 0, so that state is left out.", "These further numbers aren't settled. A state at a charge of 0 isn't counted, since some of the charge is in a band. If it is counted, then by HSE06's own states, at +1 and 0, (+1/0) lies 0.55 eV inside the conduction band. The energy of so spread an electron depends on the cell. At its one k-point, the perfect crystal's lowest empty level lies 0.98 eV above the conduction-band bottom, and the electron gains up to 0.13 eV by exchange with itself.", "A shallow level's depth isn't the hybrid's own, since the model takes its mass and permittivity from the study in r²SCAN. HSE06 often makes so wide a gap too narrow, by a few tenths of an eV or, in the widest, by over 2 eV, so levels may lie further from one edge or both than is given, and one just inside the true gap may be missed.", "The remaining notes are on the crystal's structure and ground state.", "Another structure of this formula, one from OQMD in space group R-3m, lies 62 meV per atom below the crystal."]}, "run_times": {"this_property": ["Our DFT code, r²SCAN single point (8 atoms, 80 k-points): 5 s on 4 vCPUs (AMD EPYC).", "Our DFT code, HSE06 single point (8 atoms, 128 k-points): 41 s on 16 vCPUs (AMD EPYC).", "Our DFT code, r²SCAN single point with band energies (8 atoms, 225 k-points, bands at 4 k-points): 7 s on 4 vCPUs (AMD EPYC).", "Our DFT code, r²SCAN DFPT Γ-point phonons, permittivity and Born charges with their ground state (8 atoms, 216 k-points, further k-points of its own for the field's response): 83 s on 16 vCPUs (AMD EPYC).", "pydefect, finite-size charge corrections, 12 runs: 2 to 3 s each on 4 vCPUs (AMD EPYC), summing to 31 s.", "Its runs, timed or not, include those on the perfect crystal, and the semilocal search for the defect's structures."]}}